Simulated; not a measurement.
{"formula": "YScRu4", "space_group": "F-43m", "property": "orbital make-up of the electronic states", "method": {"name": "r²SCAN, with Löwdin's projections of the states", "program": "our DFT code", "known_error": "In our tests on 61 crystals, our DFT code and VASP agreed within 0.05 eV on a centre and 1 point on a share nine times in ten, but another choice of orbitals often changes a share by 10 to 60% of itself, and typically moves a centre by 0.1 eV, or by 0.3 for an early metal's d and 0.7 for a metal's p."}, "notes": ["Our DFT code projects the states on free atoms' orbitals, made orthogonal by Löwdin's method, and our own script averages over energy, so counts and shares are approximate.", "A shell's centre is the mean energy of the middle 80% of its filled states, over all its element's atoms, and its marks are the means around their 10% and 90% points. Its count includes its share of the bonds, so a formally empty shell has one too.", "Energies are from the Fermi level, and states are counted down to −12 eV, or −17 for Y 4d and Sc 3d. A shell may have gaps between its marks, so its centre is a mean and needn't be a level. Weight in a distant band can pull a mark far out, and the centre too.", "Densities of states are of both spins, and are converged to about 5%, except beside narrow peaks and in dips. Those at the Fermi level are averaged over about 0.1 eV, so beside a steep edge they take in its tail.", "The rest of the states lies in shells that aren't named, such as most elements' outer s, or in no orbital, as between the atoms. Most metals' empty p shells aren't projected on, so their neighbours' counts and shares take in part of that weight.", "The d shells of Y and Sc are wide enough to take in part of the neighbours' states, so their weight in the filled states and at the Fermi level can be too high."], "caution": "The crystal's structure or ground state is in some doubt; see the notes after the results.", "values": {"filled_shells": {"Y 4d": {"electrons_per_atom": 2.1, "centre_eV": -2.29, "lower_mark_eV": -4.3, "upper_mark_eV": -0.6}, "Sc 3d": {"electrons_per_atom": 1.7, "centre_eV": -1.93, "lower_mark_eV": -4.0, "upper_mark_eV": -0.4}, "Ru 4d": {"electrons_per_atom": 7.3, "centre_eV": -2.56, "lower_mark_eV": -4.5, "upper_mark_eV": -0.5}}, "states_at_the_fermi_level_per_eV_per_atom": 0.84, "mean_states_per_eV_per_atom_in_ranges_from_the_fermi_level": {"−1.5 to 0 eV": 1.13, "−0.3 to 0 eV": 1.18, "0 to 0.3 eV": 0.88, "0 to 1.5 eV": 0.87}, "shares_at_the_fermi_level_percent": {"Ru 4d": 84, "Sc 3d": 5, "Y 4d": 5, "the rest": 6}, "states_at_the_fermi_level_per_eV_per_atom_of_its_element": {"Y 4d": 0.23, "Sc 3d": 0.27, "Ru 4d": 1.06}}, "structure": {"cell": {"a": 7.407}, "sites": [["Y", "4a", 0, 0, 0], ["Sc", "4c", 0.25, 0.25, 0.25], ["Ru", "16e", 0.6246, 0.6246, 0.6246]], "relaxed_in": "r²SCAN", "starting_structure": "a calculated one from the Alexandria database"}, "ground_state": {"method": "r²SCAN", "program": "our DFT code", "energy_above_hull_meV_per_atom": 48, "magnetic_order": "ferromagnetic", "kind_of_order_is_decided_in_this_method": false}, "notes_on_the_results": {"notes": ["Within 1.5 eV of the Fermi level the density of states, per eV and atom and averaged over about 0.1 eV, is highest (1.46) at −0.30 eV. Within 1.5 eV of the Fermi level it is lowest (0.46) at +0.85 eV.", "The remaining notes are on the crystal's structure and ground state.", "The magnetic order is undecided, since the lowest states are too close to rank with confidence. DFT often gives a metal weak moments that the real one lacks, so this one's may not be real."]}, "run_times": {"this_property": ["Our DFT code, r²SCAN single point with density of states (6 atoms, 8×8×8 k-mesh, 15×15×15 k-mesh for the density of states, spin-polarised): 63 s on 4 vCPUs (AMD EPYC)."]}}